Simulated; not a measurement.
{"formula": "Te2SeO7", "space_group": "Pmn2_1", "property": "point defect", "of": {"defect": "N on O's site", "site": ["O", "4b", 0.1588, 0.431, 0.2363]}, "method": {"name": "HSE06 supercell at one k-point, with the atoms held where r²SCAN+rVV10 left them after a search in PBEsol, and corrected for its size", "program": "VASP 6.6.1, with our DFT code for the band gap and the permittivities, and pydefect 0.10.1 for the correction"}, "notes": ["The remaining notes are on the crystal's structure and ground state.", "The gap in r²SCAN+rVV10 is typically 20 to 30% too narrow, by our tests."], "caution": "Some of these results are doubtful; see the notes after them.", "values": {"host_band_gap_eV": 4.55, "stable_charges": null, "transition_levels": [{"charges": "+3/+2", "above_valence_band_eV": 1.01, "below_conduction_band_eV": 3.54}, {"charges": "+2/-1", "above_valence_band_eV": null, "below_conduction_band_eV": null}]}, "structure": {"cell": {"a": 8.577, "b": 7.371, "c": 4.768}, "sites": [["Te", "4b", 0.2062, 0.1709, 0], ["Se", "2a", 0, 0.4595, 0.4315], ["O", "2a", 0, 0.103, 0.1293], ["O", "2a", 0, 0.3027, 0.6792], ["O", "2a", 0, 0.6649, 0.5561], ["O", "4b", 0.1588, 0.431, 0.2363], ["O", "4b", 0.2147, 0.9165, 0.8469]], "relaxed_in": "r²SCAN+rVV10", "starting_structure": "a calculated one from the Open Quantum Materials Database"}, "ground_state": {"method": "r²SCAN+rVV10", "program": "our DFT code", "energy_above_hull_meV_per_atom": 37, "magnetic_order": "none"}, "notes_on_the_results": {"notes": ["Charges from +3 to −1 were calculated, in a supercell of 80 atoms whose images lie 11.3 Å apart. There, at one mean-value k-point, away from Γ, VASP relaxed 19 defect structures with PBEsol, and then, with r²SCAN+rVV10, the best at each charge that the defect held. A relaxation stops, often at its first step in the second functional, once it is predicted to gain under 4 meV more in the first or 8 meV in the second, and that gain is counted. One that runs out of steps may have up to 50 meV left. The size correction (after Kumagai and Oba) uses a static permittivity of 12.2 to 15.3 by axis. Of three sites it is on the one that is lowest at a charge of −1, by 0.24 and 0.31 eV in PBEsol. Its other charges were started only there, and on another site its levels may differ. Of the five sites that O has, only three were calculated.", "VASP then ran HSE06 on six of the defect's structures and on the perfect cell, with the atoms held. Those are the states that were stable in r²SCAN or might become so, and the hybrid hasn't tested any other charge. The valence-band top is the perfect cell's highest level, moved by r²SCAN's step from its k-point to the true top, and the gap of 4.5 eV is HSE06's by our DFT code. These values leave out spin–orbit coupling, which narrows the ground state's gap by 0.04 eV.", "The study in r²SCAN has these doubts. The closed shell at a charge of +1 came out unstable beside a stable open one, from whose structure it wasn't started. So a lower form or spin of it may have been missed, and its energy and levels aren't settled. The hybrid ran only on its structures, so a level beside a charge of +1 isn't settled here either.", "As the Fermi level rises through the gap, the defect's charge seems to go from +3 to +2, then −1. (+3/+2) lies 1.01 eV above the valence-band top and 3.54 eV below the conduction-band bottom. (+2/−1) isn't settled, and came out 1.54 eV above the valence-band top and 3.01 eV below the conduction-band bottom. It takes more than one electron at once (negative U), and there the charge +1 lies 0.54 eV higher and 0 lies 0.31 eV higher.", "Counting from the valence-band top, the study from r²SCAN+rVV10's energies, in the same gap, has (+3/+2) at 0.89 eV; (+2/−1) at 1.59 eV. Not all of that study's levels are settled.", "At a charge of −1, it has 1 Se at 1.69 Å and 1 Te at 2.02 Å, where O had 1 Se at 1.66 Å. At a charge of +2, with one unpaired electron and 89% of the atoms' spin on one Se and two O, it has 1 O at 1.14 Å, where O had 1 Se at 1.66 Å (of which 1 Se is now 3.14 Å away), and lies 2.5 Å off the site, and one O atom has moved 2.3 Å off its site. At a charge of +3, it has 1 O at 1.13 Å, where O had 1 Se at 1.66 Å (of which 1 Se is now 3.19 Å away), and lies 2.5 Å off the site, and one O atom has moved 2.3 Å off its site.", "At a charge of +2, HSE06 leaves a force of 3.2 eV/Å, net of any in the perfect cell, on an atom, so that state might gain up to some tenths of an eV by relaxing.", "At a charge of +2 and +3 it has moved so far that it is really an interstitial beside a vacancy. Only the nearest neighbours are listed, so longer bonds may be left out.", "HSE06 often makes so wide a gap too narrow, by a few tenths of an eV or, in the widest, by over 2 eV, so levels may lie further from one edge or both than is given, and one just inside the true gap may be missed."], "on_the_method": {"known_error": "Only two deep acceptors' levels were checked, which were 0.06 and 0.13 eV deeper than measured."}}, "run_times": {"this_property": ["Our DFT code, r²SCAN single point, 2 runs (20 atoms): 11 s (45 k-points) and 34 s (144 k-points) on 4 vCPUs (Intel Xeon).", "Our DFT code, r²SCAN single point with band energies, 2 runs (20 atoms, 45 k-points): 14 s (bands at 47 k-points) and 17 s (bands at 64 k-points) on 16 vCPUs (AMD EPYC).", "Our DFT code, r²SCAN single point with band energies, 2 runs (20 atoms): 16 s (72 k-points, bands at 4 k-points) and 23 s (45 k-points, bands at 10 k-points) on 4 vCPUs (AMD EPYC).", "Our DFT code, HSE06 single point with band energies (20 atoms, 24 k-points, bands at 4 k-points): 1.8 min on 16 vCPUs (AMD EPYC).", "Our DFT code, r²SCAN DFPT Γ-point phonons, permittivity and Born charges with their ground state (20 atoms, 45 k-points, further k-points of its own for the field's response): 56 s on 16 vCPUs (AMD EPYC).", "pydefect, finite-size charge corrections, 31 runs: 1 to 3 s each on 4 vCPUs (AMD EPYC), summing to 74 s.", "Its runs, timed or not, include those on the perfect crystal, and the semilocal search for the defect's structures."]}}